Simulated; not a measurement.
{"formula": "YbPd3B", "space_group": "Pm-3m", "property": "magnetic ground state among collinear orders", "method": {"name": "r²SCAN", "program": "dft", "known_error": "On compounds of Ce, Yb and the actinides in our tests, it told rightly whether a magnet has a net moment or is an antiferromagnet in 29 of 41, and gave moments to 30 of 43 that have no magnetic order."}, "notes": ["The moments are spins alone, and a site's is that within a sphere whose radius is about 0.4 of its atom's shortest bond.", "The values with spin–orbit coupling rest on a further run, with no atom moved and the spins started along c. All the others leave it out.", "r²SCAN binds trivalent Yb too weakly, by about 0.6 eV for each Yb atom beyond its usual error, and divalent YbCl₂ by 0.4, in our tests against measurement. It also puts Yb's filled 4f levels too high, which narrows the gap of a compound of divalent Yb or closes it.", "r²SCAN can give a metal moments that are too large, or that the real one lacks, and can choose the wrong order."], "caution": "Some of these results are doubtful; see the notes after them.", "values": {"magnetic_order": "antiferromagnetic", "kind_of_order_is_decided_in_this_method": true, "net_moment_μB_per_formula_unit": 0.0, "site_moments_μB": {"Yb": [0.36, -0.36]}, "with_spin_orbit": {"sizes_of_spin_moments_μB": {"Yb": 0.25}}, "without_it_on_the_same_k_points": {"sizes_of_spin_moments_μB": {"Yb": 0.31}}, "list_of_orders": [{"order": "the ground state's order (spins opposed in 1/3 of the Yb–Yb pairs at 4.27 Å)", "energy_meV_per_magnetic_atom": -18.7}, {"order": "spins opposed in 2/3 of the Yb–Yb pairs at 4.27 Å", "energy_meV_per_magnetic_atom": -9.8}, {"order": "parallel spins", "energy_meV_per_magnetic_atom": 0}, {"order": "spins opposed in all of the Yb–Yb pairs at 4.27 Å", "energy_meV_per_magnetic_atom": 1.7}]}, "structure": {"cell": {"a": 4.275}, "sites": [["Yb", "1a", 0, 0, 0], ["Pd", "3c", 0, 0.5, 0.5], ["B", "1b", 0.5, 0.5, 0.5]], "relaxed_in": "r²SCAN", "starting_structure": "a calculated one from the Materials Project"}, "ground_state": {"method": "r²SCAN", "program": "dft", "energy_above_hull_meV_per_atom": 148}, "notes_on_the_results": {"notes": ["By their coarse meshes of k-points, the list's energies can be several meV off.", "Spins are opposed in 1/3 of the Yb–Yb pairs at 4.27 Å and in 2/3 at 6.05 Å. The spins form alternating (100) layers, 4.3 Å apart.", "This is the lowest state found from five collinear starts. The list's distances and energies, per Yb, are from rougher runs with fewer k-points, on the structure relaxed from parallel spins. With the full k-points, and relaxed only where that promised a gain, this state lies 18.7 meV per Yb below parallel spins. Relaxing this order promised next to no gain, so its structure is the one to which the parallel start relaxed. The list leaves out the state without moments, which lies at +13.8."]}}